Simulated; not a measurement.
{"formula": "Cu2NiAl", "space_group": "P4/mmm", "property": "electric field gradients and quadrupole couplings", "method": {"name": "r²SCAN", "program": "our DFT code", "known_error": "In our tests on 74 crystals, 83 quadrupole couplings of various elements lay typically 10% from the measured ones, and within 25% four times in five, though small ones can be far off."}, "notes": ["The gradients are for atoms at rest. Vzz is the tensor's principal value of largest size. A coupling is the size of eQVzz/h, for the isotope's tabulated quadrupole moment Q (Stone, IAEA, INDC(NDS)-0833, 2021).", "The gradient at Ni is less sure than the known error says. In our repeats of gradients over 0.3 × 10²¹ V/m² that passed our other checks, our DFT code's and VASP's sizes differed by over a quarter at 17 of 48 sites of Ni and 12 of 44 of Ir, against 4% of all others."], "caution": "Some of these results are doubtful; see the notes after them.", "structure": {"cell": {"a": 3.531, "c": 3.728}, "sites": [["Cu", "2e", 0, 0.5, 0.5], ["Ni", "1a", 0, 0, 0], ["Al", "1c", 0.5, 0.5, 0]], "relaxed_in": "r²SCAN", "starting_structure": "a calculated one from the Alexandria database"}, "values": {"sites": {"Cu": {"Vzz_1e21_V_per_m2": -3.21, "asymmetry": 0.79, "Vzz_axis": "at right angles to c", "isotope": "63Cu", "quadrupole_coupling_size_MHz": 17.1, "highest_NQR_line_MHz": 9.36}, "Ni": {"Vzz_1e21_V_per_m2": -3.02, "asymmetry": 0.0, "isotope": "61Ni", "quadrupole_coupling_size_MHz": 11.8, "highest_NQR_line_MHz": 5.92}, "Al": {"Vzz_1e21_V_per_m2": 0.6, "asymmetry": 0.0, "isotope": "27Al", "quadrupole_coupling_size_MHz": 2.13, "highest_NQR_line_MHz": 0.638}}}, "ground_state": {"method": "r²SCAN", "program": "our DFT code", "energy_above_hull_meV_per_atom": 52, "magnetic_order": "none"}, "notes_on_the_results": {"notes": ["By Löwdin's projections, Cu's d orbitals hold 9.73 electrons, and dxy + dx²−y² − (dxz + dyz)/2 − dz² is −0.03, with z along the axis of Vzz. These counts move charge from anions to cations, so they compare only between sites with like neighbours, and to about 0.03 electron. A positive imbalance makes Vzz more positive, but uneven p orbitals, which aren't counted, often outweigh it.", "At Ni and Al, a coarser mesh of k-points may change the gradient by up to a quarter, or by 0.04 × 10²¹ V/m² where it is small."]}, "run_times": {"this_property": ["Our DFT code, r²SCAN single point with electric field gradients (4 atoms, 21,160 k-points): 20 s on 16 vCPUs (AMD EPYC).", "Our DFT code, r²SCAN single point with electric field gradients (4 atoms, 8,664 k-points): 27 s on 4 vCPUs (AMD EPYC).", "Our DFT code, r²SCAN single point (4 atoms, 4,394 k-points): 29 s on 4 vCPUs (AMD EPYC).", "Together these used 9.1 vCPU-minutes."]}}